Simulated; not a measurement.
{"formula": "C5H4BrClCuN", "space_group": "P2_1/c", "property": "orbital make-up of the electronic states", "method": {"name": "r²SCAN+rVV10, with Löwdin's projections of the states", "program": "our DFT code", "known_error": "In our tests on 61 crystals, our DFT code and VASP agreed within 0.05 eV on a centre and 1 point on a share nine times in ten, but another choice of orbitals often changes a share by 10 to 60% of itself, and typically moves a centre by 0.1 eV, or by 0.3 for an early metal's d and 0.7 for a metal's p."}, "notes": ["Our DFT code projects the states on free atoms' orbitals, made orthogonal by Löwdin's method, and our own script averages over energy, so counts and shares are approximate.", "A shell's centre is the mean energy of the middle 80% of its filled states, over all its element's atoms, and its marks are the means around their 10% and 90% points. Its count includes its share of the bonds, so a formally empty shell has one too.", "What a shell has below the lowest energy that is counted, as in the 2s bands of N, O and F, is left out, so its count can be short.", "Energies are from the valence-band top, and states are counted down to −12 eV. A shell may have gaps between its marks, so its centre is a mean and needn't be a level. Weight in a distant band can pull a mark far out, and the centre too.", "The shares of the highest filled and the lowest empty state are means over any states that are degenerate with them. Those within 0.3 eV can differ, since a flatter band nearby can outweigh that state.", "The rest of the states lies in shells that aren't named, such as most elements' outer s, or in no orbital, as between the atoms. Most metals' empty p shells aren't projected on, so their neighbours' counts and shares take in part of that weight.", "These states are calculated without spin–orbit coupling, which would split Br 4p.", "The remaining notes are on the crystal's structure and ground state.", "r²SCAN binds monovalent Cu in halides too weakly against divalent Cu and the metal, by 0.3 to 0.5 eV for each Cu atom in our tests against measurement. So it makes the real CuCl, CuBr and CuI unstable, and halides with less Cu too stable.", "r²SCAN+rVV10 puts Cu's and Ag's filled d levels too high, so such a compound's gap is typically 0.6 to 1.1 eV too narrow, and can close."], "structure": {"cell": {"a": 8.698, "b": 3.774, "c": 20.708, "beta": 102.28}, "sites": [["N", "4e", 0.1947, 0.0638, 0.1591], ["H", "4e", 0.0419, 0.6547, 0.5783], ["H", "4e", 0.3635, 0.2724, 0.2346], ["H", "4e", 0.4154, 0.6888, 0.3241], ["H", "4e", 0.472, 0.0913, 0.9357], ["Cu", "4e", 0.026, 0.136, 0.2092], ["C", "4e", 0.1631, 0.5812, 0.5986], ["C", "4e", 0.2803, 0.6378, 0.5636], ["C", "4e", 0.344, 0.1567, 0.1856], ["C", "4e", 0.4348, 0.9545, 0.0907], ["C", "4e", 0.4659, 0.1071, 0.1531], ["Br", "4e", 0.1583, 0.1249, 0.3277], ["Cl", "4e", 0.2305, 0.68, 0.9852]], "relaxed_in": "r²SCAN+rVV10", "starting_structure": "a measured one from the Crystallography Open Database"}, "values": {"filled_shells": {"N 2p": {"electrons_per_atom": 3.2, "centre_eV": -5.92, "lower_mark_eV": -9.0, "upper_mark_eV": -3.2}, "H 1s": {"electrons_per_atom": 0.6, "centre_eV": -7.35, "lower_mark_eV": -9.9, "upper_mark_eV": -5.0}, "Cu 3d": {"electrons_per_atom": 9.8, "centre_eV": -1.11, "lower_mark_eV": -3.2, "upper_mark_eV": -0.2}, "C 2p": {"electrons_per_atom": 2.4, "centre_eV": -6.36, "lower_mark_eV": -9.4, "upper_mark_eV": -2.9}, "Br 4p": {"electrons_per_atom": 5.6, "centre_eV": -3.67, "lower_mark_eV": -5.1, "upper_mark_eV": -0.8}, "Cl 3p": {"electrons_per_atom": 5.0, "centre_eV": -4.96, "lower_mark_eV": -8.1, "upper_mark_eV": -3.0}}, "shares_within_0.3_eV_of_the_valence_band_top_percent": {"Cu 3d": 73, "Br 4p": 18, "N 2p": 4, "C 2p": 1, "the rest": 3}, "shares_within_0.3_eV_of_the_conduction_band_bottom_percent": {"C 2p": 65, "N 2p": 25, "Cu 3d": 3, "Cl 3p": 1, "Br 4p": 1, "the rest": 6}, "shares_of_the_highest_filled_state_percent": {"Cu 3d": 67, "Br 4p": 25, "N 2p": 4, "C 2p": 1, "the rest": 2}, "shares_of_the_lowest_empty_state_percent": {"C 2p": 61, "N 2p": 26, "Cu 3d": 3, "Cl 3p": 1, "H 1s": 1, "Br 4p": 1, "the rest": 7}}, "ground_state": {"method": "r²SCAN+rVV10", "program": "our DFT code", "energy_above_hull_meV_per_atom": 286, "magnetic_order": "none"}, "notes_on_the_results": {"notes": ["The remaining notes are on the crystal's structure and ground state.", "Its volume ends 6% smaller than in the measured structure from which it began. The calculation leaves out thermal and zero-point expansion."]}, "run_times": {"this_property": ["Our DFT code, r²SCAN+rVV10 single point with density of states (52 atoms, 63 k-points, 315-point k-mesh for the density of states): 1.8 min on 16 vCPUs (AMD EPYC)."]}}